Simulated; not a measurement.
{"formula": "SrCa3Sn2", "space_group": "Pmc2_1", "property": "piezoelectric response", "method": {"name": "r²SCAN, from the Berry phases and stresses of strained cells, the Born charges and the vibrations at Γ, at 0 K", "program": "dft", "known_error": "In our tests of r²SCAN on three crystals like wurtzite, d₃₃ was 2 to 20% from the measured one, and a soft crystal's coefficients, or those whose electrons' and atoms' parts largely cancel, can be much further off."}, "notes": ["The coefficients are the independent ones of one domain, in Voigt's notation, with x along a and y in the plane of a and b. e is for a held strain, and d for a free crystal. Both change sign in the inverted crystal.", "The values leave out spin–orbit coupling."], "values": {"largest_longitudinal_e_C_per_m2": 0.17, "largest_longitudinal_d_pC_per_N": 4.2, "largest_shear_d_pC_per_N": 7.9, "size_of_hydrostatic_d_pC_per_N": 0.8, "largest_longitudinal_g_mV_m_per_N": 18.7, "largest_thickness_coupling_k2_percent": 0.2, "largest_shear_thickness_coupling_k2_percent": 0.5, "largest_clamped_film_e31f_C_per_m2": 0.22, "largest_harvesting_figure_GPa": 0.21, "e_C_per_m2": {"e15": 0.16, "e24": -0.12, "e31": 0.02, "e32": -0.17, "e33": 0.15}, "d_pC_per_N": {"d15": 5.7, "d24": -6.1, "d31": 0.8, "d32": -4.3, "d33": 4.2}, "elastic_constants_GPa": {"C11": 64.0, "C12": 28.2, "C13": 20.6, "C22": 60.4, "C23": 16.4, "C33": 47.8, "C44": 19.3, "C55": 27.8, "C66": 21.3}}, "structure": {"cell": {"a": 5.112, "b": 9.569, "c": 8.234}, "sites": [["Sr", "2a", 0, 0.0662, 0], ["Ca", "2a", 0, 0.3252, 0.3697], ["Ca", "2b", 0.5, 0.1828, 0.6722], ["Ca", "2b", 0.5, 0.4293, 0.0441], ["Sn", "2a", 0, 0.3606, 0.7614], ["Sn", "2b", 0.5, 0.144, 0.2793]], "relaxed_in": "r²SCAN", "starting_structure": "a calculated one from the Alexandria database"}, "ground_state": {"method": "r²SCAN", "program": "dft", "energy_above_hull_meV_per_atom": 6, "magnetic_order": "none"}, "notes_on_the_results": {"notes": ["The longitudinal e is largest in size along (x, y, z) = (0.64, 0.00, 0.77), at +0.17 C/m². Of that, +0.01 comes from the electrons with the atoms held, and +0.16 from the atoms' shifts, to which the vibration at 113 cm⁻¹ (62% Ca and 37% Sn, by kinetic energy) gives +0.11.", "A plate's most nearly longitudinal thickness vibration has a coupling k² of up to 0.2%, with the plate's normal along c. Along it, the static permittivity with the cell held is 25.5, and the stiffness against stretching is 48 GPa. A shear thickness vibration's k² is up to 0.5%, with the normal along (x, y, z) = (0.00, 0.49, 0.87). Its motion is along (x, y, z) = (0.00, 0.82, −0.57), with an e of 0.15 C/m² in size and a stiffness at zero field of 18.7 GPa. The static permittivity along that normal is 24.9.", "In a film that its substrate holds in the plane, the transverse coefficient e₃₁,f, which is the charge on its faces for a stretch in the plane, is up to 0.22 C/m² in size, with the film's normal along c. With that normal, e₃₁,f is −0.22 C/m² for a stretch along (x, y, z) = (0.00, 1.00, 0.00), against −0.05 for one across that. Of the −0.22, 0.00 comes from the electrons with the atoms held, and −0.22 from the atoms' shifts, to which the vibration at 113 cm⁻¹ (62% Ca and 37% Sn, by kinetic energy) gives −0.20. The harvesting figure e₃₁,f²/ε is up to 0.21 GPa, with the normal along c, where the film's relative permittivity is 25.6.", "In size, the largest longitudinal d is 4.2 pC/N, along c. The largest voltage coefficient g of a plate with electrodes on its faces, which is d over the free crystal's permittivity, both along its normal, is 18.7 mV m/N, along (x, y, z) = (0.36, 0.00, 0.93). The largest shear coefficient of any cut is 7.9 pC/N in size, with the field along (x, y, z) = (0.00, 0.52, 0.86), and the shear in a plane that contains the field. The hydrostatic coefficient, which is the polarisation that an equal pressure on all sides gives, is 0.8 pC/N in size. For a field along the polar axis, in whichever sense gives the larger result, the least of the three principal strain coefficients is −4.2 pC/N.", "The remaining notes are on the crystal's structure and ground state.", "At its size, the gap in r²SCAN is typically 20 to 40% too narrow, by our tests, and can be under half the real one."]}, "run_times": {"this_property": ["r²SCAN DFPT Γ-point phonons, permittivity and Born charges with their ground state (12 atoms, 108 k-points, further k-points of its own for the field's response): 4.7 min on 16 vCPUs (Intel Xeon).", "r²SCAN single point with Berry-phase polarisation, 7 runs (12 atoms, 270 k-points): 21 to 42 s each on 16 vCPUs, summing to 3.5 min.", "Together these used 2.2 vCPU-hours."]}}